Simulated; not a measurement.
{"formula": "Y6PtGe2Se3", "space_group": "C2/m", "property": "relaxed structure and formation energy", "method": {"name": "r²SCAN+rVV10", "program": "dft", "known_error": "On compounds with a large volume per atom in our tests, it missed measured formation enthalpies by 0.06 eV per atom and volumes by 1.7% on average. Its competing phases and elements may have used any of our builds. Put on one zero, their energies agreed within 0.13 meV per atom in nine of ten, but about one magnetic run in fifty ended in another state."}, "notes": ["A learned potential took the relaxation's first steps, and DFT finished it. No distortion of lower symmetry was looked for, except any that an order of spins or orbitals brings, so the crystal may be unstable against one.", "In our tests the cohesive energies of 22 transition metals missed by 0.4 eV per atom on average, and a compound carries its elements' errors in proportion.", "The states at the Fermi level are averaged over about 0.1 eV.", "A label such as Y1 counts that element's sites, in the structure's order.", "Our list of phases has no other structure of this formula, so none was compared."], "values": {"formation_energy_eV_per_atom": -1.623, "energy_above_hull_meV_per_atom": 73, "cohesive_energy_eV_per_atom": 5.66, "band_gap_eV": 0.0, "states_at_fermi_level_per_eV_per_atom": 0.35, "unenhanced_sommerfeld_coefficient_mJ_per_K2_per_mol_of_atoms": 0.82, "density_g_per_cm3": 6.26, "volume_Å3_per_atom": 24.57, "magnetic_order": "antiferromagnetic", "kind_of_order_is_decided_in_this_method": true, "net_moment_μB_per_formula_unit": 0.0, "dimensions_of_bonding": 3, "is_polar": false, "nearest_neighbours_Å": {"Y–Pt": 2.84, "Y–Ge": 2.85, "Y–Se": 2.94}, "neighbours": {"Y1": "1 Pt at 2.84 Å, 2 Ge at 2.85 Å and 3 Se (1 at 2.94 and 2 at 2.97 Å)", "Y2": "3 Ge (2 at 2.86 and 1 at 2.88 Å) and 3 Se (2 at 2.96 and 1 at 2.97 Å)", "Y3": "1 Ge at 2.85 Å, 2 Pt at 2.85 Å and 3 Se (1 at 2.96 and 2 at 2.97 Å)", "Pt": "6 Y (2 at 2.84 and 4 at 2.85 Å) [octahedron]", "Ge": "6 Y (3 at 2.85, 2 at 2.86 and 1 at 2.88 Å) [octahedron]", "Se1 and Se2": "6 Y at 2.94 to 2.97 Å [SeY₆ octahedron, angles 85 to 94°]"}, "shortest_distances_of_other_pairs_Å": {"Y–Y": 3.98}, "lowest_mixture_of_other_formulas": [{"formula": "Y3GeSe2", "space_group": "Immm", "share_of_atoms": 0.5, "formation_energy_eV_per_atom": -1.843, "structure_is_from": "OQMD"}, {"formula": "Y2GeSe", "space_group": "I4_1/amd", "share_of_atoms": 0.333, "formation_energy_eV_per_atom": -1.663, "structure_is_by_analogy": true}, {"formula": "YPt", "space_group": "Pnma", "share_of_atoms": 0.167, "formation_energy_eV_per_atom": -1.322, "structure_is_from": "the Materials Project"}], "energy_above_that_mixture_meV_per_atom": 73}, "structure": {"cell": {"a": 18.066, "b": 4.085, "c": 8.285, "beta": 105.32}, "sites": [["Y", "4i", 0.1632, 0, 0.0883], ["Y", "4i", 0.1701, 0, 0.5742], ["Y", "4i", 0.4989, 0, 0.7592], ["Pt", "2a", 0, 0, 0], ["Ge", "4i", 0.3353, 0, 0.6702], ["Se", "2c", 0, 0, 0.5], ["Se", "4i", 0.3315, 0, 0.1686]], "relaxed_in": "r²SCAN+rVV10", "before_relaxation": {"source": "a calculated one from the Alexandria database", "space_group": "C2/m", "cell": {"a": 18.159, "b": 4.11, "c": 8.333, "beta": 105.16}, "sites": [["Y", "4i", 0.1647, 0, 0.0897], ["Y", "4i", 0.1697, 0, 0.575], ["Y", "4i", 0.4985, 0, 0.7574], ["Pt", "2a", 0, 0, 0], ["Ge", "4i", 0.3349, 0, 0.6693], ["Se", "2c", 0, 0, 0.5], ["Se", "4i", 0.3319, 0, 0.1682]]}}, "notes_on_the_results": {"notes": ["The hull is built from a list of measured and predicted phases of these elements, in the same method. Most of those were relaxed by a learned potential and then loosely by DFT, which in a few left the potential's cell as it was. Unlike the crystal, the competing phases and elements weren't searched for opposed orders of spins that no one atom holds, which could lower some of them.", "Through its 3 Se, each Y shares edges with 3 Y, and corners with 9 Y (Y–Se–Y 85 to 180°). That count leaves out Pt and Ge.", "The formation energy is relative to hcp Y (ferromagnetic in r²SCAN+rVV10, unlike the real metal; the moments lower that metal by about 40 meV per Y atom), fcc Pt, diamond Ge and trigonal Se.", "Each spin is spread over several atoms or lies between them. The spin density's absolute value adds up to 0.86 μB per formula unit, and the moments within atomic spheres, without their signs, to 0.25. The state that counts as parallel spins has a net moment of 0.52 μB per formula unit. DFT often gives a metal weak moments that the real one lacks, so this one's may not be real.", "Its bands and formation energy have no values with spin–orbit coupling, since the run with it ended with other moments than the run without, which may or may not be the coupling's doing. Those runs have no gap, with the coupling or without it."]}, "run_times": {"relaxation_and_ground_state": ["The learned potential PET-MAD, first guess at the structure, which DFT may not use (12 atoms): 10 s on 4 vCPUs (AMD EPYC).", "r²SCAN+rVV10 single point (12 atoms, 36 k-points, spin-polarised): 30 s on 4 vCPUs (Intel Xeon).", "r²SCAN+rVV10 single point, 11 runs: from 7 s (12 atoms, 135 k-points, spin-polarised, light settings) to 57 s (24 atoms, 60 k-points, spin-polarised, light settings) on 16 vCPUs, summing to 5.0 min.", "r²SCAN+rVV10 relaxation, 2 runs (12 atoms, 135 k-points, 5 steps): 11 s and 18 s (spin-polarised) on 16 vCPUs.", "r²SCAN+rVV10 single point, 15 runs (spin-polarised, light settings): from 28 s (12 atoms, 80 k-points) to 8.9 min (24 atoms, 40 k-points) on 4 vCPUs (Intel Xeon), summing to 40 min.", "r²SCAN+rVV10 single point, 7 runs (24 atoms, 144 k-points, spin-polarised): 56 s to 7.8 min each on 16 vCPUs (Intel Xeon), summing to 25 min.", "r²SCAN+rVV10 single point with band energies (24 atoms, 144 k-points, bands at 131 k-points, spin-polarised): 2.0 min on 16 vCPUs (Intel Xeon).", "r²SCAN+rVV10 single point with density of states (24 atoms, 48 k-points, 384-point k-mesh for the density of states, spin-polarised): 82 s on 16 vCPUs (Intel Xeon).", "r²SCAN+rVV10+SOC single point with density of states (24 atoms, 48 k-points, 384-point k-mesh for the density of states): 26 min on 16 vCPUs (Intel Xeon).", "Together these used 19 vCPU-hours."]}}